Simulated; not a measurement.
{"formula": "InCrSe3", "space_group": "Pnma", "property": "electronic permittivity and Born charges", "method": {"name": "HSE06 perturbation theory, with the ions held, on the structure from r²SCAN+rVV10, in its magnetic order", "program": "dft", "known_error": "In our tests of HSE06 on 15 magnetic insulators, beside four in which it gave no value or didn't finish, the electronic permittivity was typically 6% from the measured one, and no crystal's mean error was much over 10%, except in two compounds of Eu, whose values were 20 and 51% too high."}, "notes": ["The indices and the reflectance, at normal incidence, hold well below the gap and above the vibrations, and the polarisability is by Clausius and Mossotti's relation. A single permittivity is a mean over directions, and the single index and the reflectance follow from the mean electronic permittivity. The principal indices are listed lowest first, and the birefringence is their spread.", "Tensors have x along a and y in the plane of a and b, and a Born tensor is that of the atom at its site's listed position, with a row for each direction of the field. An element's sites are numbered in the structure's order.", "The structure's stability wasn't tested in HSE06.", "The remaining notes are on the crystal's structure and ground state.", "Without a U, the gap in r²SCAN+rVV10 of a compound with moments on an open d shell can be several times too narrow.", "r²SCAN+rVV10 can choose the wrong magnetic order, or give one to a crystal that really has none."], "caution": "Some of these results are doubtful; see the notes after them.", "values": {"electronic_permittivity": 7.23, "refractive_index": 2.69, "principal_refractive_indices": [2.58, 2.608, 2.87], "birefringence": 0.291, "reflectance_below_the_gap": 0.21, "electronic_polarisability_Å3_per_formula_unit": 20.9, "electronic_permittivity_tensor": [[6.65, 0, 0], [0, 8.24, 0], [0, 0, 6.8]], "born_charges_e": [{"site": "In", "mean": 2.63, "tensor": [[2.61, 0, -1.58], [0, 2.74, 0], [-1.55, 0, 2.53]]}, {"site": "Cr", "mean": 1.84, "tensor": [[0.91, 0, 0.6], [0, 2.97, 0], [0.59, 0, 1.64]]}, {"site": "Se1", "mean": -1.4, "tensor": [[-1.08, 0, 0.42], [0, -2.02, 0], [0.36, 0, -1.09]]}, {"site": "Se2", "mean": -1.53, "tensor": [[-0.94, 0, -0.7], [0, -2.08, 0], [-0.36, 0, -1.56]]}, {"site": "Se3", "mean": -1.54, "tensor": [[-1.49, 0, 0.36], [0, -1.61, 0], [0.44, 0, -1.52]]}]}, "structure": {"cell": {"a": 10.581, "b": 3.862, "c": 12.696}, "sites": [["In", "4c", 0.2238, 0.25, 0.1985], ["Cr", "4c", 0.4099, 0.25, 0.8911], ["Se", "4c", 0.2514, 0.25, 0.4004], ["Se", "4c", 0.4359, 0.25, 0.6861], ["Se", "4c", 0.4304, 0.25, 0.0911]], "relaxed_in": "r²SCAN+rVV10", "starting_structure": "a calculated one from the Alexandria database"}, "ground_state": {"method": "r²SCAN+rVV10", "program": "dft", "energy_above_hull_meV_per_atom": 31, "magnetic_order": "antiferromagnetic"}, "notes_on_the_results": {"notes": ["Those differ slightly, which adds to the error of any difference between the runs, and can by itself fail a check.", "The field's first k-mesh was too coarse, so HSE06's response is from a finer one.", "Where the gap without exact exchange is narrow or closed, as it is here, HSE06's electronic permittivity can be far off."]}, "run_times": {"this_property": ["HSE06 single point (20 atoms, 20 k-points, spin-polarised): 1.8 min on 16 vCPUs (Intel Xeon).", "HSE06 DFPT permittivity and Born charges with their ground state (20 atoms, 20 k-points, spin-polarised): 2.0 h on 32 vCPUs (Intel Xeon).", "PBEsol+U single point (20 atoms, 20 k-points, spin-polarised): 22 s on 4 vCPUs (AMD EPYC).", "PBEsol+U single point (20 atoms, 84 k-points, spin-polarised): 25 s on 16 vCPUs (Intel Xeon).", "PBEsol+U single point with band energies, 4 runs (20 atoms, 84 k-points, spin-polarised): from 38 s (bands at 6 k-points) to 89 s (bands at 97 k-points) on 16 vCPUs (Intel Xeon), summing to 4.8 min.", "HSE06 DFPT permittivity and Born charges with their ground state (20 atoms, 72 k-points, further k-points of its own for the field's response, spin-polarised): 2.4 h on 32 vCPUs (Intel Xeon).", "Together these used 143 vCPU-hours."]}}